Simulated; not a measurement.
{"formula": "LaSeF", "space_group": "Pnma", "property": "lattice thermal conductivity", "of": {"temperature_K": 600}, "method": {"name": "the phonons' Boltzmann equation with three-phonon, four-phonon and isotope scattering, and wave-like tunnelling between branches, on forces from r²SCAN+rVV10", "program": "The DFT code, phono3py 4.13 and FourPhonon 1.3, with our own scripts for the force constants", "known_error": "In our tests near 300 K, some in PBEsol, crystals that were too anharmonic for this method or had imaginary modes came out at 0.3 to 4 times the measured value."}, "notes": ["The crystal is taken as perfectly ordered, and any mixing of its elements on one kind of site, as in a solid solution, would usually lower the conductivity, and greatly if their masses differ widely.", "Wavevectors q are in the reciprocal axes of the conventional cell.", "The remaining notes are on the crystal's structure and ground state.", "The gap in r²SCAN+rVV10 is typically 20 to 30% too narrow, by our tests."], "caution": "Some of these results are doubtful; see the notes after them.", "values": {"conductivity_W_per_m_K": null}, "structure": {"cell": {"a": 10.549, "b": 4.332, "c": 6.597}, "sites": [["La", "4c", 0.087, 0.25, 0.2321], ["Se", "4c", 0.3419, 0.25, 0.0385], ["F", "4c", 0.4538, 0.25, 0.5762]], "relaxed_in": "r²SCAN+rVV10", "starting_structure": "a guess, made by putting other elements into another crystal's structure, and relaxing or resizing it with learned potentials"}, "ground_state": {"method": "r²SCAN+rVV10", "program": "dft", "energy_above_hull_meV_per_atom": 104, "magnetic_order": "none"}, "notes_on_the_results": {"notes": ["The conductivity isn't settled, since at 600 K the calculated widths of its phonons are on average 9.2% of their frequencies, and we trust this perturbation theory only up to 8%. Without four-phonon scattering, whose calculated rates are unsure once they are so high, the mean width would be 4.6%. The fitted force constants give no imaginary phonon.", "The solution itself came to 1.62 W/(m K), as a mean over directions. That and the figures below may be far off, and count as no values. In our tests, crystals that were too anharmonic mostly came out at 0.4 to 0.9 times their measured conductivities, but CuI at 4 times. The force constants were fitted to the forces in 118 randomly displaced supercells, with Born charges found by perturbation theory with r²SCAN.", "By direction, the solution came to 1.11 W/(m K) along a, 2.46 along b and 1.28 along c.", "The heat capacity is 1.62 MJ/(m³ K). In displacements as large as classical thermal motion's, the cubic forces are 28% of the harmonic ones. The strongest bonds set that figure, which says little of a loosely held atom. Over all the modes, most of which carry little heat, the phonons' widths are on average 9.2% of their frequencies, and would be 4.6% without four-phonon scattering. Four-phonon collisions make 26% of the scattering of those that carry the heat.", "Half of the heat is carried by phonons below 38 cm⁻¹, and nine tenths below 128, in a spectrum that reaches 398. Half is carried by free paths of over 11 nm, in modes that hold 1.6% of the heat capacity. Half is carried by phonons that are faster than 2.0 km/s, and half by those that live longer than 5.2 ps. These medians follow whichever modes still carry the heat, so more scattering can raise them. Those figures are of the mean over directions. In the worst one, half of the heat is carried by modes that hold 0.49% of the heat capacity, and the carriers' velocities have a median component that way of 1.4 km/s, and their lifetimes a median of 6.2 ps. In the best, those are 1.6%, 1.8 km/s and 4.2 ps.", "By frequency, in steps of 20 cm⁻¹ from zero, the shares of the heat are 18, 35, 21, 8, 3, 3, 2, 1, 1 and 1%, with 5% above 200. By branch, counted from the lowest at each wavevector, the first 6 carry 24, 25, 16, 9, 5 and 2%, and the other 30 together 18%.", "These are the 8 modes with the largest shares of the heat on this mesh of 675 wavevectors, each with its number of equivalent wavevectors, its frequency, speed and lifetime, and their joint share: branch 2 at q = (1/5, 1/15, 1/9), ×8, 24 cm⁻¹, 2.7 km/s, 20 ps, 2.6%; branch 3 at q = (0, 1/15, 0), ×2, 24 cm⁻¹, 4.6 km/s, 19 ps, 1.9%; branch 2 at q = (0, 1/15, 1/9), ×4, 18 cm⁻¹, 2.3 km/s, 30 ps, 1.5%; branch 2 at q = (0, 1/15, 0), ×2, 11 cm⁻¹, 2.2 km/s, 63 ps, 1.5%; branch 2 at q = (2/5, 1/15, 1/9), ×8, 28 cm⁻¹, 2.8 km/s, 13 ps, 1.4%; branch 1 at q = (0, 0, 1/9), ×2, 12 cm⁻¹, 2.1 km/s, 60 ps, 1.4%; branch 1 at q = (0, 1/15, 0), ×2, 8 cm⁻¹, 1.6 km/s, 110 ps, 1.4%; branch 2 at q = (1/5, 0, 1/9), ×4, 14 cm⁻¹, 1.8 km/s, 42 ps, 1.3%. The modes nearest Γ also stand for the longer waves that the mesh misses, so their shares, and those of the lowest frequencies, depend on the mesh. The four-phonon rates are sampled at random, so the lifetime and share of a mode that is scattered mostly that way can be far off.", "It would be 40% higher without four-phonon scattering, the same with one isotope of each element, and 1% lower by relaxation times, which treat every collision as resisting the flow. Tunnelling between modes gives 16% of it, or 0.26 W/(m K), which is left out of the shares of the heat above. Our own correction for the longest sound waves, which phono3py's mesh samples poorly, gives 9% of the conductivity. In grains of 100 nm, whose walls scatter every phonon, it is 1.36 W/(m K), or 84% as much. That includes 0.26 W/(m K) of tunnelling, which was calculated again with the walls' scattering added to the modes' widths. Of the heat in those grains, tunnelling aside, half is carried below 44 cm⁻¹ and nine tenths below 143, and the lowest three branches carry 59%. With tunnelling, the conductivity within such a grain is 0.93 W/(m K) along a, 2.10 along b and 1.05 along c. Tunnelling isn't calculated again for the mean values without four-phonon scattering and with one isotope of each element, but is held at 0.26 W/(m K).", "By the fitted force constants, the lowest optical mode at Γ is 28 cm⁻¹, moving the atoms mostly along b, with 65% of its kinetic energy on La and 27% on Se; and the lowest mode of the waves that double the cell, at q = (1/2, 0, 0), is 20 cm⁻¹, moving the atoms mostly along b, with 62% of its kinetic energy on La and 30% on Se. Under 40 cm⁻¹ the fit can be off by tens of cm⁻¹, and can hide a weak instability. A mode can be low because its atoms are heavy, so these shares needn't show which atom is held most loosely.", "At 600 K its phonons are strongly damped. Heat then also shifts their frequencies, which is left out, and can change the value by a third or more.", "A separate calculation of its harmonic spectrum, by frozen waves, found no imaginary mode at its own wavevectors.", "The remaining notes are on the crystal's structure and ground state.", "The crystal lies 104 meV per atom above another structure of this formula, one from the Materials Project in space group P6_3/mmc."]}, "run_times": {"this_property": ["Drawing of randomly displaced supercells: 1 s on 4 vCPUs (AMD EPYC).", "r²SCAN+rVV10 single point, 110 runs: from 8 s (60 atoms, 2 k-points) to 49 s (60 atoms, 6 k-points) on 16 vCPUs (Intel Xeon), summing to 34 min.", "r²SCAN+rVV10 single point, 12 runs: from 20 s (36 atoms, 3 k-points) to 31 s (36 atoms, 4 k-points) on 4 vCPUs (Intel Xeon), summing to 4.9 min.", "r²SCAN DFPT permittivity and Born charges with their ground state (12 atoms, 36 k-points, further k-points of its own for the field's response): 38 s on 16 vCPUs (Intel Xeon).", "phono3py and FourPhonon, phonon Boltzmann transport with three-phonon scattering and randomly sampled four-phonon processes, after a fit of force constants to given forces (12 atoms, 675 three-phonon q-points): 3.0 min on 16 vCPUs (AMD EPYC).", "Together these used 10 vCPU-hours."]}}